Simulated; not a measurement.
{"material": "amorphous Al₅₈Si₄₂ oxide", "family": "silicate, aluminate and oxynitride glasses", "design": {"Al": 58, "Mg": 0, "Sr": 0, "La": 0, "Y": 0, "Sc": 0, "Ta": 0, "Ti": 0, "nitrogen": 0}, "nominal_atomic_percent": {"Al": 21.4, "Si": 15.5, "O": 63.1}, "method": "A learned potential (a NEP fitted to r²SCAN) cooled 16 melts of about 402 atoms from 3620 K at 7 K/ps in LAMMPS. Anions were kept from pairing in the melts, and any percentage of N in the name is of the anions. The densities and neighbours are the potential's, at 300 K, over the 16 that stayed amorphous. The mean coordination counts the anions around a cation, which lie within 2.4 Å of Al and 2.1 Å of Si. The neighbours are counted in the same way. The rest are means over small cells, which the potential quenched faster. r²SCAN in the DFT code relaxed the atoms without spin, in a cell whose volume the potential had set, and HSE06 was run on the result. A gap lies between a cell's highest filled and lowest empty levels at Γ, so tail and defect states count. The formation energy is from the elements' crystals and O₂ and N₂ molecules, with no correction. The quench is many orders of magnitude faster than any real melt's, and the glass has no hydrogen or pores, so a deposited film may be denser or lighter. This composition may crystallise or unmix when it is really melted.", "check_against_measurements": {"summary": "This method's density was compared with 56 measurements on bulk silicate, aluminate and oxynitride glasses, of which 23 were new after the potential's last refit. It was 4% low on average and 11% low at worst, in the only glass with Ta, and a change between two glasses was off by 3.7% (root mean square). Only one glass had Ti, and every one with nitrogen also had Mg, Sr, Sc, Y or La. The number density is the same quantity over the known mean mass, so it has the same errors. No deposited film was compared, and nor was any gap, formation energy or coordination number.", "properties": {"density": {"bar": "met", "least_change_taken_as_resolved": "8%"}, "number density": {"bar": "met", "least_change_taken_as_resolved": "8%"}}}, "density_g_per_cm3": {"mean": 2.578, "standard_error": 0.013}, "atoms_per_nm3": {"mean": 76.764, "standard_error": 0.379}, "mean_coordination": {"mean": 4.218, "standard_error": 0.006}, "formation_energy_ev_per_atom": {"mean": -3.004, "standard_error": 0.006}, "r2scan_gap_ev": {"mean": 4.371, "standard_error": 0.118}, "hse06_gap_ev": {"mean": 5.484, "standard_error": 0.12}, "each_glass_density_g_per_cm3": [2.513, 2.651, 2.612, 2.556, 2.579, 2.577, 2.602, 2.554, 2.534, 2.566, 2.587, 2.466, 2.585, 2.613, 2.68, 2.57], "neighbours": {"Al": {"O": {"number": 4.371, "distance_angstrom": 1.819}}, "Si": {"O": {"number": 4.006, "distance_angstrom": 1.631}}}, "small_cells": {"asked": 6, "relaxed": 6, "with_hse06": 6, "whose_relaxation_ended_early": 0, "with_crystalline_order": 0}, "run_times": ["a learned potential's quench at 7 K/ps in LAMMPS, 4 melts to a run, 4 runs (401 atoms): 2,951 to 3,167 s each on 4 vCPUs (Intel Xeon).", "a learned potential's quench of 6 small cells in LAMMPS (84 atoms): 207 s on 4 vCPUs (AMD EPYC).", "r²SCAN relaxation, 6 runs (84 atoms): 24 to 88 s each on 16 vCPUs (Intel Xeon).", "r²SCAN single point, 6 runs (84 atoms): 7 to 12 s each on 16 vCPUs (Intel Xeon).", "HSE06 single point, 6 runs (84 atoms): 19 to 33 s each on 16 vCPUs (Intel Xeon)."]}